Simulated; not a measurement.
{"formula": "C20H30MnN16O4S2", "space_group": "P-1", "property": "band gap and magnetic moments under pressure", "method": {"name": "r²SCAN+rVV10, from cells of slightly less and more volume with the shape and atoms relaxed, at 0 K", "program": "dft", "known_error": "In our tests of r²SCAN on nine mostly stiff crystals without moments, the gap's dE/d ln V was on average 1.0 eV from the measured one and its dE/dP 7 meV per GPa, though a soft crystal's error per GPa can be many times that, and those tests say nothing of a magnet's slopes."}, "notes": ["Its molecules, chains or layers are only weakly bound to one another, so the modulus, and any slope per GPa, is rough.", "The remaining notes are on the crystal's structure and ground state.", "Without a U, the gap in r²SCAN+rVV10 of a compound with moments on an open d shell can be several times too narrow.", "r²SCAN+rVV10 can choose the wrong magnetic order, or give one to a crystal that really has none."], "caution": "Some of these results are doubtful; see the notes after them.", "values": {"gap_slope_with_pressure_meV_per_GPa": -42.2, "gap_slope_with_log_volume_eV": 0.56, "least_direct_gap_slope_with_log_volume_eV": 0.55, "log_moment_slope_with_log_volume": -0.02, "hydrostatic_bulk_modulus_GPa": 13.3}, "structure": {"cell": {"a": 8.474, "b": 8.773, "c": 10.553, "alpha": 82.18, "beta": 84.38, "gamma": 69.79}, "sites": [["Mn", "1a", 0, 0, 0], ["C", "2i", 0.0342, 0.6686, 0.8796], ["C", "2i", 0.1199, 0.2154, 0.7578], ["C", "2i", 0.221, 0.1805, 0.1215], ["C", "2i", 0.2513, 0.8916, 0.3808], ["C", "2i", 0.2419, 0.9656, 0.7374], ["C", "2i", 0.2645, 0.3297, 0.5683], ["C", "2i", 0.291, 0.2875, 0.4313], ["C", "2i", 0.3017, 0.4293, 0.3345], ["C", "2i", 0.3346, 0.3801, 0.199], ["C", "2i", 0.3747, 0.7583, 0.0778], ["O", "2i", 0.0611, 0.7967, 0.5137], ["O", "2i", 0.326, 0.6866, 0.5489], ["N", "2i", 0.0422, 0.4202, 0.1636], ["N", "2i", 0.0709, 0.1819, 0.0933], ["N", "2i", 0.1251, 0.068, 0.8122], ["N", "2i", 0.2052, 0.3219, 0.1636], ["N", "2i", 0.2091, 0.7838, 0.4891], ["N", "2i", 0.2282, 0.2004, 0.6557], ["N", "2i", 0.2367, 0.8104, 0.0416], ["N", "2i", 0.3086, 0.0406, 0.6412], ["H", "2i", 0.0449, 0.3319, 0.7906], ["H", "2i", 0.1358, 0.968, 0.3365], ["H", "2i", 0.1676, 0.6245, 0.8937], ["H", "2i", 0.1577, 0.4416, 0.5801], ["H", "2i", 0.1865, 0.2509, 0.4102], ["H", "2i", 0.1848, 0.5337, 0.3393], ["H", "2i", 0.2763, 0.8343, 0.7528], ["H", "2i", 0.34, 0.8126, 0.3153], ["H", "2i", 0.3394, 0.0823, 0.1117], ["H", "2i", 0.3136, 0.9619, 0.4216], ["H", "2i", 0.3393, 0.4818, 0.1286], ["H", "2i", 0.3756, 0.3479, 0.599], ["H", "2i", 0.4042, 0.4701, 0.3538], ["H", "2i", 0.4069, 0.183, 0.4227], ["H", "2i", 0.4534, 0.2799, 0.1895], ["S", "2i", 0.4379, 0.3128, 0.8687]], "relaxed_in": "r²SCAN+rVV10", "starting_structure": "a measured one from the Crystallography Open Database"}, "ground_state": {"method": "r²SCAN+rVV10", "program": "dft", "energy_above_hull_meV_per_atom": 286, "band_gap_eV": 1.17, "magnetic_order": "ferromagnetic", "kind_of_order_is_decided_in_this_method": false}, "notes_on_the_results": {"notes": ["With 2% less and more volume (steps of 0.02 in ln V), and the shape and atoms relaxed, in the same magnetic order, the pressure changes by +0.29 and −0.24 GPa, which is a bulk modulus of 13.3 GPa. Each 1% of volume changes a by 0.48%, b by 0.27% and c by 0.09%, and the angles too.", "The r²SCAN+rVV10 gap changes by −13 meV when squeezed and by +9 meV when stretched, so dE/d ln V is 0.56 eV and dE/dP is −42.2 meV per GPa.", "The gap stays direct, so the least direct gap has nearly the same slope.", "The integral of the spin density's size, which is 0.07 μB per atom, changes by +0.05% when squeezed and by −0.04% when stretched, so d ln m/d ln V is −0.02. The net moment doesn't change.", "A slope of under 1 eV in the volume is within the method's error, so even its sign is unsure.", "The remaining notes are on the crystal's structure and ground state.", "The magnetic order is undecided, since the lowest states are too close to rank with confidence. The spins lie 8.5 Å or more apart and hardly couple, so they would be paramagnetic at all but the lowest temperatures."]}, "run_times": {"this_property": ["r²SCAN+rVV10 relaxation in a fixed cell, 11 runs (73 atoms, 60 k-points, spin-polarised): from 1.9 min (1 step) to 9.2 min (11 steps) on 16 vCPUs (Intel Xeon), summing to 68 min.", "r²SCAN+rVV10 single point with band energies, 3 runs (73 atoms, 60 k-points, bands at 39 k-points, spin-polarised): 92 s to 2.0 min each on 16 vCPUs (Intel Xeon), summing to 5.1 min.", "Together these used 19 vCPU-hours."]}}